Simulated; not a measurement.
{"formula": "Ba2Ag2USe5", "space_group": "C2/m", "property": "altermagnetism and spin splitting", "method": {"name": "r²SCAN+rVV10", "program": "dft", "known_error": "Its classing of a given order agreed with a second analysis for all 137 antiferromagnets in our tests, so it is as sure as the calculated order and structure."}, "notes": ["The values leave out spin–orbit coupling.", "The remaining notes are on the crystal's structure and ground state.", "A partly filled 5f shell has several states in r²SCAN, and a calculation can end in one that is up to 0.1 eV per atom above the lowest, with another gap and another ranking of the magnetic orders.", "The moments on uranium are the spins alone, without the orbital moment, which opposes the spin and is usually as large or larger. The real moments on uranium, and their order, may be quite different, or they may vanish.", "r²SCAN puts the filled 5f levels of uranium too high and the empty ones too low, so the real gap may be much wider than r²SCAN's.", "r²SCAN+rVV10 can choose the wrong magnetic order, or give one to a crystal that really has none."], "structure": {"cell": {"a": 14.313, "b": 4.352, "c": 10.267, "beta": 118.58}, "sites": [["Ag", "4i", 0.4264, 0, 0.6891], ["Ba", "4i", 0.1654, 0, 0.7219], ["U", "2a", 0, 0, 0], ["Se", "2d", 0, 0.5, 0.5], ["Se", "4i", 0.1681, 0, 0.2924], ["Se", "4i", 0.3867, 0, 0.0561]], "relaxed_in": "r²SCAN+rVV10", "starting_structure": "a calculated one, made by putting other elements into a structure from the Materials Project or the Crystallography Open Database and relaxing it with the learned potential PET-OMat"}, "values": {"is_altermagnet": false, "largest_spin_moment_within_a_sphere_μB": 2.03}, "ground_state": {"method": "r²SCAN+rVV10", "program": "dft", "energy_above_hull_meV_per_atom": 0, "magnetic_order": "antiferromagnetic"}, "notes_on_the_results": {"notes": ["In the calculated order, spins are opposed in all of the U–U pairs at 4.35 Å. The real crystal's pattern can be another.", "It isn't an altermagnet, since a translation takes one spin's atoms to the other's, which makes the two spins' bands the same at every k-point. None of the orders that were searched is one."]}}